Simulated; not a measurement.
{"what": "The least recoil energy that knocks SiH off a surface, as in sputtering and in the ion step of plasma atomic layer etching", "surface": "Si(100)-(2×1), with one H on each dimer atom", "kick": "It's given to the group SiH, led by its Si, along the outward normal.", "series": "Other records change the material, its ending, the modifier, its coverage, the kicked atoms or the angle.", "method": "Born–Oppenheimer molecular dynamics in plane-wave PAW DFT, with r²SCAN in VASP, a cutoff of 400 eV and no dipole correction. It has a shifted 2×2 mesh, Gaussian smearing of 0.08 eV, whose free energy it follows, and the PAW files H and Si.", "search": "The kicked atoms are given one common velocity, and the rest start still, at 0 K. Velocity Verlet moves them on VASP's forces, with no thermostat and a time step that keeps each move under about 0.1 Å. As bonds stretch, the electrons are solved again from spin-polarised starts, and a lower state is taken. A trial near the threshold then goes back to about where that state became the lower. The energy that it still gains is added to the outward motion of the kicked atoms and their ligands. A trial ends once the leading atom has turned back, or has come clear, with whatever it carries, by 2.5 Å more than the covalent radii's sum and at least 4 Å, or by 0.8 Å less once it's over the whole slab and pulled by under 0.2 eV/Å. One that does neither in 1.6 ps or 700 steps, or that nears the slab's next image, counts as not leaving. One that is clear counts as leaving if it has energy to spare. That is its kinetic energy along the normal, less the binding that remains and the numerical drift of the total energy, of which a hot molecule, or one with atoms that weren't kicked, is charged only its rise's share. The binding comes from the slab and the fragment calculated apart, each neutral and as it stands. Kicks are tried until one that takes it off and one that doesn't lie within 6%. That assumes that a stronger kick never does less, which can fail where the atom runs into others or can take them with it. Where that seemed likely, a weaker kick was tried too.", "limits": "This is one site and one direction, and counts only the first flight. What leaves is taken to be neutral, and the electrons stay in their lowest state that was found. Their total spin is free to change, which a real flight may be too quick for, and would then cost more. There are no vibrations, which would spread the threshold, and no spin–orbit coupling, which would lower it for a heavy open-shell atom. It isn't the ion energy at which sputtering begins, since an ion passes on only part of its energy, and that has to be turned outwards.", "check_against_measurements": "Three thresholds in r²SCAN were checked against electron-beam damage. A threshold's largest part is the energy to free an atom, which was checked by 24 elements' cohesive energies, without zero-point or spin–orbit terms. In r²SCAN those are a mean of 0.36 eV (6%) off, and the differences between elements 0.51 eV (25%), of which 94% have the right sign. The three thresholds meet the marks that were set beforehand, but those differences miss theirs, of 20%, so a comparison between elemental solids is rough. Si's own cohesive energy is 4.67 eV, 0.2% over its sublimation enthalpy at 298 K (CODATA, 1989). Its bonds to other elements weren't checked.", "slab": "H₂₄Si₅₆, over 118 Å². The slab was cut from the bulk crystal, with 7 atomic layers and an H-capped back. The lowest 2 layers and their H are held. This is the flat monohydride, whereas a wafer that was last cleaned in HF is rougher and richer in H. Its lattice is r²SCAN+rVV10's, from our DFT code. Its free atoms were relaxed in r²SCAN in VASP, to a largest force of 0.03 eV/Å.", "threshold_in_r²SCAN": {"eV": 9.39, "between_eV": [9.136, 9.638], "found": "as the middle of those two kicks, to within 2.7%", "the_Si_leaves_just_above_it_as": "SiH", "ratio_to_the_frozen_removal_energy": 1.32}, "the_kicked_atoms": {"about": "In r²SCAN, before the kick. Bonds are judged by distance, up to 1.25 times the covalent radii's sum, but none is counted between a compound's cations, and only one for an H on a non-metal. Bader's charges scatter by about 0.1 e between like atoms, and divide a bond between the host's own atoms unreliably.", "kicked_mass_Da": 29.1, "depth_of_the_Si_under_the_highest_atom_Å": 1.39, "bonds_to_the_rest_Å": {"Si–Si": [2.36, 2.36, 2.41]}, "bonds_within_the_group_Å": {"Si–H": [1.49]}, "Bader_charges_e": {"the_kicked_Si": 0.6, "the_whole_group": -0.01, "mean_of_the_atoms_that_hold_it": {"Si": 0.22}}, "the_slab's_gap_on_these_k_points_eV": 1.72}, "frozen_removal_energy": {"about": "The energy to take the kicked atoms far away with every atom frozen, theirs and the slab's, as single points on the r²SCAN structure. The slab and the free atoms are each neutral, and each the lowest that a few starting spins led to. The other methods start from r²SCAN's electronic states, and only rVV10 has long-range dispersion. Nothing relaxes, so it's more than a desorption energy.", "eV": {"r²SCAN": 7.1, "r²SCAN+rVV10": 7.25, "PBEsol": 7.16, "RPBE": 6.42, "HSE06": 7.18}, "the_methods": "agree that it costs energy", "spread_eV": 0.83, "spread_%_of_r²SCAN's": 11.7, "moments_in_r²SCAN_μB": {"free SiH": 1, "the slab that is left": 1.0}}, "trials_in_r²SCAN": [{"kick_eV": 9.136, "outcome": "the Si turned back", "after_fs": 142, "steps_calculated": 123, "highest_rise_of_the_group's_centre_Å": 3.72, "gained_by_changes_of_spin_state_eV": 0.19, "drift_of_the_total_energy_%_of_the_kick": -0.1}, {"kick_eV": 9.638, "outcome": "SiH leaves", "after_fs": 203, "steps_calculated": 150, "highest_rise_of_the_group's_centre_Å": 4.83, "kinetic_energy_along_the_normal_eV": 0.04, "binding_that_remains_eV": 0.02, "spare_eV": 0.01, "gained_by_changes_of_spin_state_eV": 0.26, "drift_of_the_total_energy_%_of_the_kick": 0.0}, {"kick_eV": 10.24, "outcome": "SiH leaves", "after_fs": 114, "steps_calculated": 109, "highest_rise_of_the_group's_centre_Å": 4.86, "drift_of_the_total_energy_%_of_the_kick": -0.2}], "tests_of_the_method": {"The frozen removal energy in r²SCAN on a Γ-centred 3×3 mesh": {"eV": 7.09, "difference_eV": 0.0, "difference_%": 0.0}, "The frozen removal energy in r²SCAN with harder or semicore PAW files at 600 eV": {"eV": 7.09, "difference_eV": 0.0, "difference_%": -0.1}}, "structure": {"about": "In Å, with atoms counted from 0.", "cell": [[10.872, 0.0, 0.0], [0.0, 10.872, 0.0], [0.0, 0.0, 24.3]], "symbols": ["Si", "Si", "Si", "Si", "Si", "Si", "Si", "Si", "Si", "Si", "Si", "Si", "Si", "Si", "Si", "Si", "Si", "Si", "Si", "Si", "Si", "Si", "Si", "Si", "Si", "Si", "Si", "Si", "Si", "Si", "Si", "Si", "Si", "Si", "Si", "Si", "Si", "Si", "Si", "Si", "Si", "Si", "Si", "Si", "Si", "Si", "Si", "Si", "Si", "Si", "Si", "Si", "Si", "Si", "Si", "Si", "H", "H", "H", "H", "H", "H", "H", "H", "H", "H", "H", "H", "H", "H", "H", "H", "H", "H", "H", "H", "H", "H", "H", "H"], "positions": [[5.436, 5.436, 2.928], [8.154, 8.154, 2.928], [5.436, 0.0, 2.928], [8.154, 2.718, 2.928], [0.0, 5.436, 2.928], [2.718, 8.154, 2.928], [0.0, 0.0, 2.928], [2.718, 2.718, 2.928], [9.513, 6.795, 4.287], [1.359, 9.513, 4.287], [9.513, 1.359, 4.287], [1.359, 4.077, 4.287], [4.077, 6.795, 4.287], [6.795, 9.513, 4.287], [4.077, 1.359, 4.287], [6.795, 4.077, 4.287], [8.177, 5.412, 5.644], [0.023, 8.13, 5.644], [8.13, 0.023, 5.644], [10.848, 2.741, 5.644], [2.695, 5.459, 5.644], [5.412, 8.177, 5.644], [2.741, 10.848, 5.644], [5.459, 2.695, 5.644], [1.359, 6.795, 7.085], [4.077, 9.512, 7.085], [1.359, 1.359, 6.918], [4.077, 4.077, 6.918], [6.794, 6.795, 6.917], [9.513, 9.513, 6.917], [6.795, 1.359, 7.085], [9.512, 4.077, 7.085], [0.0, 5.436, 8.486], [2.718, 8.153, 8.486], [0.0, 0.0, 8.233], [2.718, 2.718, 8.233], [5.436, 5.436, 8.233], [8.154, 8.153, 8.233], [5.436, 0.0, 8.486], [8.154, 2.718, 8.487], [4.154, 6.718, 9.726], [6.872, 9.435, 9.726], [4.0, 1.436, 9.726], [6.717, 4.154, 9.726], [9.436, 6.872, 9.726], [1.282, 9.59, 9.727], [9.59, 1.281, 9.726], [1.436, 4.0, 9.726], [3.226, 4.928, 10.945], [5.944, 7.646, 10.946], [2.21, 0.508, 10.945], [4.928, 3.225, 10.945], [7.647, 5.943, 10.945], [10.364, 8.661, 10.945], [8.661, 10.364, 10.945], [0.507, 2.21, 10.945], [4.63, 4.63, 2.006], [6.242, 6.242, 2.006], [7.348, 7.348, 2.006], [8.959, 8.959, 2.006], [4.632, 10.068, 2.0], [6.239, 0.804, 2.0], [7.35, 1.914, 2.0], [8.957, 3.522, 2.0], [0.804, 6.239, 2.0], [10.068, 4.632, 2.0], [3.522, 8.957, 2.0], [1.914, 7.35, 2.0], [0.806, 0.806, 2.006], [10.066, 10.066, 2.006], [1.912, 1.912, 2.006], [3.524, 3.524, 2.006], [2.847, 5.306, 12.339], [5.566, 8.025, 12.34], [2.589, 0.13, 12.339], [5.306, 2.847, 12.339], [8.025, 5.564, 12.339], [10.742, 8.283, 12.339], [8.282, 10.743, 12.339], [0.129, 2.588, 12.339]], "held_atoms": [0, 1, 2, 3, 4, 5, 6, 7, 8, 9, 10, 11, 12, 13, 14, 15, 56, 57, 58, 59, 60, 61, 62, 63, 64, 65, 66, 67, 68, 69, 70, 71], "kicked_atoms": [48, 72], "direction_of_the_kick": [0, 0, 1], "moves_of_over_0.2_Å_by_the_end_of_the_trial_at_9.638_eV": {"Si 24": [-0.14, 0.14, -0.03], "Si 29": [-0.12, 0.12, 0.13], "Si 40": [-0.4, -0.23, -0.12], "Si 41": [-0.14, -0.02, 0.14], "Si 46": [0.02, 0.14, 0.14], "Si 47": [0.23, 0.39, -0.12], "Si 48": [2.68, -2.68, 4.92], "Si 49": [-0.43, -0.07, 0.03], "Si 50": [-0.13, 0.16, 0.14], "Si 51": [0.78, -0.79, -0.01], "Si 52": [-0.16, 0.13, 0.13], "Si 54": [-0.11, 0.11, 0.2], "Si 55": [0.07, 0.42, 0.03], "H 72": [2.62, -2.59, 2.12], "H 73": [-0.4, -0.02, 0.02], "H 74": [-0.11, 0.15, 0.13], "H 75": [1.33, -1.32, -0.68], "H 76": [-0.16, 0.11, 0.13], "H 78": [-0.07, 0.07, 0.21], "H 79": [0.01, 0.4, 0.02]}}, "run_times": ["r²SCAN relaxation in VASP (80 atoms): 131 s on 32 vCPUs (Intel Xeon).", "single point in VASP (r²SCAN), 9 runs (78 to 80 atoms): 100 to 558 s each on 32 vCPUs (AMD EPYC, Intel Xeon).", "single points of a free atom or molecule in VASP, in several spin states (r²SCAN), 5 runs (2 atoms): 36 to 73 s each on 16 vCPUs (AMD EPYC, Intel Xeon).", "a leg of a r²SCAN trajectory in VASP, 12 runs (80 atoms): 990 to 4,568 s each on 32 vCPUs (AMD EPYC, Intel Xeon).", "single points in VASP (r²SCAN, r²SCAN+rVV10, PBEsol, RPBE), 2 runs (78 to 80 atoms): 152 to 412 s each on 32 vCPUs (AMD EPYC).", "single points of a free atom or molecule in VASP, in several spin states (r²SCAN, r²SCAN+rVV10, PBEsol, RPBE) (2 atoms): 69 s on 16 vCPUs (AMD EPYC).", "r²SCAN single point in VASP, with Bader's charges by critic2 (80 atoms): 73 s on 32 vCPUs (AMD EPYC).", "single points in VASP (r²SCAN, HSE06), 2 runs (78 to 80 atoms): 573 to 1,438 s each on 32 vCPUs (AMD EPYC).", "single points of a free atom or molecule in VASP, in several spin states (r²SCAN, HSE06) (2 atoms): 54 s on 16 vCPUs (AMD EPYC)."]}